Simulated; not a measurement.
{"formula": "Mg4Au3Ge", "space_group": "P4/mmm", "property": "relaxed structure and formation energy", "method": {"name": "r²SCAN", "program": "dft", "known_error": "On alloys and other crystals with few anions or none in our tests, it missed measured formation enthalpies by 0.05 eV per atom and volumes by 1.5% on average. Its competing phases and elements may have used any of our builds. Put on one zero, their energies agreed within 0.13 meV per atom in nine of ten, but about one magnetic run in fifty ended in another state."}, "notes": ["A learned potential took the relaxation's first steps, and DFT finished it. No distortion of lower symmetry was looked for, except any that an order of spins or orbitals brings, so the crystal may be unstable against one.", "The values with spin–orbit coupling rest on a further run, with no atom moved. All the others leave it out.", "The hull is built from a list of measured and predicted phases of these elements, in the same method. Most of those were relaxed by a learned potential and then loosely by DFT, which in a few left the potential's cell as it was.", "In our tests the cohesive energies of 22 transition metals missed by 0.4 eV per atom on average, and a compound carries its elements' errors in proportion.", "The states at the Fermi level are averaged over about 0.1 eV.", "A label such as Mg1 counts that element's sites, in the structure's order.", "The formation energy is relative to hcp Mg, fcc Au and diamond Ge.", "Our list of phases has no other structure of this formula, so none was compared."], "values": {"formation_energy_eV_per_atom": -0.465, "energy_above_hull_meV_per_atom": 58, "cohesive_energy_eV_per_atom": 3.09, "band_gap_eV": 0.0, "states_at_fermi_level_per_eV_per_atom": 0.28, "unenhanced_sommerfeld_coefficient_mJ_per_K2_per_mol_of_atoms": 0.66, "density_g_per_cm3": 8.83, "volume_Å3_per_atom": 17.88, "magnetic_order": "none", "formation_energy_with_spin_orbit_eV_per_atom": -0.472, "band_gap_with_spin_orbit_eV": 0.0, "states_at_fermi_level_with_spin_orbit_per_eV_per_atom": 0.28, "dimensions_of_bonding": 3, "is_polar": false, "nearest_neighbours_Å": {"Mg–Au": 2.82, "Mg–Ge": 2.94}, "neighbours": {"Mg1": "8 Au (4 at 2.82 and 4 at 2.83 Å) and 6 Mg (4 at 3.24, 1 at 3.31 and 1 at 3.32 Å)", "Mg2": "4 Au at 2.83 Å, 4 Ge at 2.94 Å and 5 Mg (4 at 3.24 and 1 at 3.31 Å)", "Au1": "8 Mg at 2.83 Å and 6 Au (4 at 3.24 and 2 at 3.31 Å)", "Au2": "8 Mg (4 at 2.82 and 4 at 2.83 Å) and 5 Au (4 at 3.24 and 1 at 3.31 Å)", "Ge": "8 Mg at 2.94 Å"}, "shortest_distances_of_other_pairs_Å": {"Ge–Ge": 3.24, "Au–Ge": 3.5}, "lowest_mixture_of_other_formulas": [{"formula": "MgAu", "space_group": "Pm-3m", "share_of_atoms": 0.75, "formation_energy_eV_per_atom": -0.61, "structure_is_from": "the Materials Project"}, {"formula": "Mg2Ge", "space_group": "Fm-3m", "share_of_atoms": 0.188, "formation_energy_eV_per_atom": -0.351, "structure_is_from": "the Materials Project"}, {"formula": "Ge", "share_of_atoms": 0.062}], "energy_above_that_mixture_meV_per_atom": 58}, "structure": {"cell": {"a": 3.239, "c": 13.634}, "sites": [["Mg", "2g", 0, 0, 0.1218], ["Mg", "2g", 0, 0, 0.3649], ["Au", "1c", 0.5, 0.5, 0], ["Au", "2h", 0.5, 0.5, 0.2431], ["Ge", "1d", 0.5, 0.5, 0.5]], "relaxed_in": "r²SCAN", "before_relaxation": {"source": "a calculated one from the Alexandria database", "space_group": "P4/mmm", "cell": {"a": 3.355, "c": 13.057}, "sites": [["Mg", "2g", 0, 0, 0.1227], ["Mg", "2g", 0, 0, 0.3656], ["Au", "1c", 0.5, 0.5, 0], ["Au", "2h", 0.5, 0.5, 0.2455], ["Ge", "1d", 0.5, 0.5, 0.5]]}}, "notes_on_the_results": {"notes": ["The relaxed crystal is itself among the listed phases, one from Alexandria.", "No lower state came from starting with parallel spins."]}, "run_times": {"relaxation_and_ground_state": ["The learned potential PET-MAD, first guess at the structure, which DFT may not use (8 atoms): 24 s on 4 vCPUs (Intel Xeon).", "r²SCAN single point, 5 runs (8 atoms): from 7 s (64 k-points, spin-polarised) to 18 s (256 k-points, spin-polarised, light settings) on 4 vCPUs, summing to 55 s.", "r²SCAN relaxation, 2 runs (8 atoms): 11 s (256 k-points, 5 steps) and 23 s (676 k-points, 7 steps) on 4 vCPUs (Intel Xeon 6975P-C).", "r²SCAN single point with band energies (8 atoms, 288 k-points, bands at 169 k-points): 17 s on 4 vCPUs (AMD EPYC 9R45).", "r²SCAN single point with density of states (8 atoms, 243 k-points, 1,944-point k-mesh for the density of states): 9 s on 4 vCPUs (Intel Xeon 6975P-C).", "r²SCAN+SOC single point with density of states (8 atoms, 243 k-points, 1,944-point k-mesh for the density of states): 40 s on 4 vCPUs (Intel Xeon 6975P-C).", "Together these used 12 vCPU-minutes."]}}